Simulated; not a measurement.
{"formula": "TlBO2", "space_group": "P4_1", "property": "Bader charges", "method": {"name": "r²SCAN, with Bader's analysis of the density", "program": "our DFT code", "known_error": "In our tests on over 100 crystals, our DFT code's and VASP's mean charges of an element differed by 0.01 e in the median, and by about 0.3 e at most, in perchlorates, where our DFT code's match a calculation with all the electrons."}, "notes": ["Sites are numbered by element in the order of the structure's list, and are given only where an element's atoms differ by 0.05 e or more.", "A Bader charge is not an oxidation state: in a salt it's usually smaller, and in an alloy it also counts how the atoms share the space.", "Our own script averages the atoms' charges, and gives any maximum of the density on a bond between two like atoms of a non-metal or metalloid to those atoms.", "The values leave out spin–orbit coupling.", "The remaining notes are on the crystal's structure and ground state.", "The gap in r²SCAN is typically 20 to 30% too narrow, by our tests.", "With spin–orbit coupling a gap in r²SCAN is usually too narrow, so it needn't be nearer the real one than the gap without."], "structure": {"cell": {"a": 7.423, "c": 9.381}, "sites": [["Tl", "4a", 0.0253, 0.2624, 0], ["Tl", "4a", 0.2664, 0.732, 0.1598], ["B", "4a", 0.1376, 0.5386, 0.7349], ["B", "4a", 0.406, 0.4532, 0.8847], ["O", "4a", 0.0411, 0.4504, 0.2134], ["O", "4a", 0.212, 0.499, 0.8666], ["O", "4a", 0.2545, 0.5736, 0.622], ["O", "4a", 0.4614, 0.5149, 0.025]], "relaxed_in": "r²SCAN", "starting_structure": "a measured one from the Crystallography Open Database"}, "values": {"mean_charges_e": {"Tl": 0.74, "B": 2.42, "O": -1.58}, "charges_of_unlike_sites_e": {"Tl1": 0.72, "Tl2": 0.77, "O1": -1.52, "O2": -1.61, "O3": -1.62, "O4": -1.58}, "mean_basin_volumes_Å3": {"Tl": 33.6, "B": 1.4, "O": 14.8}}, "ground_state": {"method": "r²SCAN", "program": "our DFT code", "energy_above_hull_meV_per_atom": 0, "magnetic_order": "none"}, "run_times": {"this_property": ["Our DFT code, r²SCAN single point with Bader charges (32 atoms, 72 k-points): 31 s on 16 vCPUs (AMD EPYC)."]}}